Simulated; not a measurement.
{"formula": "Mg3As2", "space_group": "Ia-3", "property": "point defect", "of": {"defect": "interstitial As"}, "method": {"name": "DD-RSH-CAM supercell at one k-point, with the atoms held where r²SCAN left them after a search in PBEsol, and corrected for its size", "program": "VASP 6.6.1, with our DFT code for the band gap and the permittivities, and pydefect 0.10.1 for the correction"}, "notes": ["The search stops at a charge of +3, though the defect has more electrons to lose. So a level may be missing where the Fermi level is low.", "Each charge's spin was chosen at a k-point that splits degenerate levels, and in PBEsol unless another came close there, so a higher one may be the true one. Only its likeliest places were calculated, so a lower one may have been missed. Only the nearest neighbours are listed, so longer bonds may be left out.", "The remaining notes are on the crystal's structure and ground state.", "The gap in r²SCAN is typically 20 to 30% too narrow, by our tests."], "caution": "Some of these results are doubtful; see the notes after them.", "values": {"host_band_gap_eV": 2.32, "stable_charges": [3, 2, 1, 0, -1], "further_charges_may_be_stable": true, "transition_levels": [{"charges": "+3/+2", "above_valence_band_eV": 0.61, "below_conduction_band_eV": 1.71}, {"charges": "+2/+1", "above_valence_band_eV": 0.65, "below_conduction_band_eV": 1.67}, {"charges": "+1/0", "above_valence_band_eV": 0.82, "below_conduction_band_eV": 1.5}, {"charges": "0/-1", "above_valence_band_eV": 1.1, "below_conduction_band_eV": 1.22}]}, "structure": {"cell": {"a": 12.362}, "sites": [["Mg", "48e", 0.105, 0.1357, 0.6295], ["As", "8a", 0, 0, 0], ["As", "24d", 0.2722, 0, 0.25]], "relaxed_in": "r²SCAN", "starting_structure": "a calculated one from the Materials Project"}, "ground_state": {"method": "r²SCAN", "program": "our DFT code", "energy_above_hull_meV_per_atom": 0, "magnetic_order": "none"}, "notes_on_the_results": {"notes": ["Charges from +3 to −3 were calculated, in a supercell of 80 atoms whose images lie 12.4 Å apart. There, at one mean-value k-point, away from Γ, VASP relaxed 29 defect structures with PBEsol, and then, with r²SCAN, the best at each charge that the defect held. A relaxation stops, often at its first step in the second functional, once it is predicted to gain under 4 meV more in the first or 8 meV in the second, and that gain is counted. One that runs out of steps may have up to 50 meV left. The size correction (after Kumagai and Oba) uses a static permittivity of 11.7.", "VASP then ran DD-RSH-CAM on six of the defect's structures and on the perfect cell, with the atoms held. Those are the states that were stable in r²SCAN or might become so, and the hybrid hasn't tested any other charge. The valence-band top is the perfect cell's highest level, moved by r²SCAN's step from its k-point to the true top, and the gap of 2.3 eV is DD-RSH-CAM's by our DFT code. DD-RSH-CAM's share of exact exchange falls from 100% at short range to 14% at long range, which is the inverse of the crystal's electronic permittivity, and is half way between at 0.4 Å.", "As the Fermi level rises through the gap, the defect's charge goes from +3 to +2, then +1, then 0, then −1. (+3/+2) lies 0.61 eV above the valence-band top and 1.71 eV below the conduction-band bottom. (+2/+1) lies 0.65 eV above the valence-band top and 1.67 eV below the conduction-band bottom. (+1/0) lies 0.82 eV above the valence-band top and 1.50 eV below the conduction-band bottom. (0/−1) lies 1.10 eV above the valence-band top and 1.22 eV below the conduction-band bottom.", "Counting from the valence-band top, the study from r²SCAN's energies, in HSE06's gap of 2.1 eV, has (+3/+2) at 0.43 eV; (+2/+1) at 0.51 eV; (+1/0) unsettled at 0.61 eV; (0/−1) at 1.11 eV. That puts (+3/+2) 1.62 eV, (+2/+1) 1.54 eV and (0/−1) 0.94 eV below HSE06's conduction-band bottom. That study's energy at a charge of 0 isn't plain r²SCAN's, whose self-interaction tends to spread a carrier. The trapped hole's energy is taken from its orbital, as calculated in the same structure without that carrier.", "At a charge of −1, it has 1 As at 2.47 Å and 3 Mg at 2.52 Å, and one As atom has moved 1.2 Å away from it. At a charge of 0, with one unpaired electron and 61% of the atoms' spin on two As, it has 1 As at 2.40 Å and 3 Mg at 2.56 to 2.59 Å, and one As atom has moved 1.2 Å away from it. At a charge of +1, it has 3 As at 2.63 to 2.82 Å and 3 Mg at 2.68 to 2.86 Å. At a charge of +2, with one unpaired electron and 44% of the atoms' spin on one As, it has 3 As at 2.60 to 2.76 Å and 3 Mg at 2.84 to 2.97 Å. At a charge of +3, it has 4 As at 2.63 to 2.74 Å and 6 Mg at 3.09 to 3.15 Å.", "With self-interaction taken out, the study in r²SCAN traps a hole 1.11 eV from the valence-band top, at a charge of 0. Methods can differ by half an eV or more on such a carrier, even on one structure.", "In r²SCAN another spin lay about as low at a charge of +1. The hybrid wasn't run with that spin, so such a charge may be more stable than it seems here.", "The charges +2 and +1 are stable by 0.08 eV at most, which is within this method's error, so they may not all be stable."], "on_the_method": {"known_error": "This sort of defect wasn't checked systematically, but donors' levels deeper than 0.1 eV were 0.4 eV from measured ones on average, and anion vacancies' 0.2 eV."}}, "run_times": {"this_property": ["Our DFT code, r²SCAN DFPT permittivity and Born charges with their ground state (40 atoms, 3×3×3 k-mesh, further k-points of its own for the field's response): 42 s on 16 vCPUs (AMD EPYC).", "Our DFT code, RPA@r²SCAN dielectric matrix at one q-point with its ground state (40 atoms, 1 k-point, 3,941 empty bands, 100 eV screening cutoff): 6.7 min on 16 vCPUs (Intel Xeon).", "Our DFT code, DD-RSH-CAM single point (40 atoms, 2×2×2 k-mesh): 2.0 min on 32 vCPUs (Intel Xeon).", "Our DFT code, r²SCAN single point (40 atoms, 3×3×3 k-mesh): 24 s on 4 vCPUs (Intel Xeon).", "Our DFT code, HSE06 single point (40 atoms, 2×2×2 k-mesh): 64 s on 32 vCPUs (Intel Xeon).", "Our DFT code, r²SCAN single point with band energies (40 atoms, 3×3×3 k-mesh, bands at 4 k-points): 10 s on 16 vCPUs (Intel Xeon).", "Our DFT code, r²SCAN DFPT Γ-point phonons, permittivity and Born charges with their ground state (40 atoms, 3×3×3 k-mesh, further k-points of its own for the field's response): 2.6 min on 16 vCPUs (AMD EPYC).", "pydefect, finite-size charge corrections, 43 runs: 2 to 3 s each on 4 vCPUs, summing to 99 s.", "Its runs, timed or not, include those on the perfect crystal, and the semilocal search for the defect's structures."]}}